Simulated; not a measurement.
{"formula": "EuNi2P2", "space_group": "I4/mmm", "property": "band gap", "method": {"name": "HSE06, without phonons or spin–orbit coupling", "program": "dft", "known_error": "In our tests HSE06 closed several narrow gaps, of up to 0.3 eV, and an optical one of 0.75 eV. A zero can also be false where the real crystal has a lower symmetry."}, "notes": ["The run keeps the crystal's symmetry, so it could miss a gap that needs orbitals or charges to order.", "The remaining notes are on the crystal's structure and ground state.", "r²SCAN puts Eu's filled 4f levels too high, which narrows the gap of a compound of divalent Eu or closes it, and its volume can be 5% too small.", "r²SCAN can choose the wrong magnetic order in a metal."], "values": {"band_gap_eV": 0.0}, "measured": ["Measured: band gap 0 eV (ThCr2Si2 type, a metal, no gap).", "Measured: band gap 0 eV (a metal, no gap)."], "structure": {"cell": {"a": 3.928, "c": 9.483}, "sites": [["Eu", "2a", 0, 0, 0], ["Ni", "4d", 0, 0.5, 0.25], ["P", "4e", 0, 0, 0.3717]], "relaxed_in": "r²SCAN", "starting_structure": "a measured one from the Crystallography Open Database"}, "ground_state": {"method": "r²SCAN", "program": "dft", "energy_above_hull_meV_per_atom": 0, "band_gap_eV": 0.0, "magnetic_order": "antiferromagnetic"}, "run_times": {"this_property": ["HSE06 single point with band energies, 2 runs (10 atoms, 147 k-points, bands at 9 k-points, spin-polarised): 6.1 to 6.6 min each on 16 vCPUs (AMD EPYC).", "PBEsol+U single point, 2 runs (10 atoms, 16 k-points, spin-polarised): 5 to 7 s each on 4 vCPUs (AMD EPYC).", "PBEsol+U search for the lowest filling of the orbitals (10 atoms, 16 k-points, spin-polarised, light settings): 15 s on 4 vCPUs (AMD EPYC).", "Together these used 3.4 vCPU-hours."]}}